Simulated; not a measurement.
{"formula": "LiGa(BO3)(OH)·H2O", "space_group": "Cc", "property": "effective masses", "method": {"name": "r²SCAN+rVV10 without spin–orbit coupling or phonons, as the bare bands' conductivity masses, averaged over each edge's carriers at 300 K", "program": "The DFT code and BoltzTraP2 26.3.1", "known_error": "We have no test on bands as narrow as its holes', whose masses depend strongly on the functional, and whose real carriers often hop as small polarons, while in our tests the electrons' masses of 12 semiconductors were 8% off HSE06's."}, "notes": ["The layers lie in the ab plane.", "A carrier's mass is the harmonic mean over directions.", "The distance to the next band is the least at one k-point, among the states within 0.1 eV of the edge.", "Values are capped at 50 mₑ. A heavier mass is only rough, and the interpolation's noise can make it far too light.", "Coordinates of k are in the reciprocal axes of the conventional cell.", "The remaining notes are on the crystal's structure and ground state.", "The gap in r²SCAN+rVV10 is typically 20 to 30% too narrow, by our tests."], "values": {"electron_mass_mₑ": 0.56, "electron_masses_by_direction_mₑ": {"at 9° from c": 0.54, "along b": 0.57, "at 9° from the normal to the bc plane": 0.58}, "electron_mass_within_layers_mₑ": 0.58, "electron_density_of_states_mass_mₑ": 0.56, "effective_density_of_conduction_states_at_300_K_per_cm3": 1e+19, "conduction_bottom_at": "Γ", "distance_to_the_next_conduction_band_eV": 0.97, "hole_mass_mₑ": 3.8, "hole_masses_by_direction_mₑ": {"along b": 2.4, "along a": 2.7, "normal to the ab plane": "over 50"}, "hole_mass_within_layers_mₑ": 2.5, "hole_density_of_states_mass_mₑ": 9.4, "effective_density_of_valence_states_at_300_K_per_cm3": 7.2e+20, "valence_top_at": "near k = (0.67, 0, −0.33)", "distance_to_the_next_valence_band_eV": 0.0}, "structure": {"cell": {"a": 4.814, "b": 8.342, "c": 11.567, "beta": 91.98}, "sites": [["Li", "4a", 0, -0.0024, 0], ["Ga", "4a", 0.0063, 0.3333, 0.1162], ["H", "4a", 0.0322, 0.1203, 0.3095], ["H", "4a", 0.1717, 0.3937, 0.3032], ["H", "4a", 0.1938, 0.0456, 0.8092], ["B", "4a", 0.0006, 0.3358, 0.5627], ["O", "4a", 0.0234, 0.0077, 0.3339], ["O", "4a", 0.1386, 0.4792, 0.5564], ["O", "4a", 0.1451, 0.1946, 0.5656], ["O", "4a", 0.2162, 0.1656, 0.0657], ["O", "4a", 0.5045, 0.1618, 0.7749]], "relaxed_in": "r²SCAN+rVV10", "starting_structure": "a calculated one from the Materials Project"}, "ground_state": {"method": "r²SCAN+rVV10", "program": "dft", "energy_above_hull_meV_per_atom": 32, "magnetic_order": "none"}, "notes_on_the_results": {"notes": ["Holes, whose edge lies at a point near k = (0.67, 0, −0.33): 2.36 mₑ along b, 2.71 along a and 280 normal to the ab plane, with a harmonic mean of 3.77. Within the layers the mass runs from 2.36 mₑ along b to 2.71 along a, with a harmonic mean of 2.52. Their density-of-states mass, with all bands and valleys, is 9.41 mₑ. At the edge's own wavevector, the next band lies 0.01 eV lower. Among the states within 0.1 eV of the edge, that vertical distance falls to zero."]}, "run_times": {"this_property": ["r²SCAN+rVV10 single point with band energies, 6 runs (22 atoms, 48 k-points): from 6 s (bands at 14 k-points) to 44 s (bands at 320 k-points) on 16 vCPUs (Intel Xeon), summing to 2.6 min.", "r²SCAN+rVV10 single point with band energies (22 atoms, 48 k-points, bands at 1 k-point): 17 s on 4 vCPUs (Intel Xeon).", "BoltzTraP2, band interpolation and Boltzmann transport (22 atoms, 8 bands, 583 irreducible k-points): 23 s on 4 vCPUs (AMD EPYC).", "Together these used 44 vCPU-minutes."]}}